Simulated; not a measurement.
{"material": "amorphous SiO₂/largely crystalline HfO₂ with an oxide layer of 50% Mg and 50% Ti", "family": "dipole layers between amorphous silica and largely crystalline hafnia", "design": {"dopant": "Mg", "codopant": "Ti", "share": 50}, "added_cations_1e14_per_cm2": {"Mg": 3.63, "Ti": 3.63}, "method": "Learned potentials made this structure. NEP89 quenched the two films, and PET-MAD relaxed them, and then, with every mass set to 25 u, melted the middle of the stack at 5000 K, held it at 3200 K for 4.5 ps, cooled it to 1400 K in 9 ps and then to 100 K, and relaxed it. r²SCAN at 500 eV (PAW, Γ point, dipole correction) then relaxed it for up to 12 steps, towards 0.12 eV/Å. Atoms tagged 0 stayed where the potentials put them, and those tagged 2 moved as one body. The undoped stacks' and crystalline oxides' values were calculated beforehand in the DFT code, with the same PAW files. A threshold shift is the vacuum step of a blank, which is the same stack with a layer of HfO₂, less this stack's.", "check_against_measurements": "This method missed its check: for six elements, differences between mean shifts were 0.32 V off, where 0.25 was allowed and predicting no change gives 0.44. That supports a large change's direction, and not its size. The other quantities are unchecked. Measured with Ti alone, in other stacks: about +0.25 V for 1 nm of its oxide (Maeng et al., Applied Physics Letters 96, 082905, 2010).", "limits": "There is no silicon channel, gate metal or fixed charge, and the layer was put at the interface by hand. The potentials have no explicit long-range electrostatics. PET-MAD's energies favour large dipoles more than r²SCAN's do, so it probably exaggerates differences between layers. The slab's free faces can set its gap. The melt's height is fixed by an assumed volume for each oxide, which the added thickness mostly repeats.", "note": "This is one small glass. Its step scatters from glass to glass by 0.6 to 1.2 V, depending on the layer, so only the mean of many is a prediction. A state's shares are as the DFT code divides it among the atoms, and another division would give other shares.", "zero_of_the_shifts": "The blank only adds HfO₂ to HfO₂, which should shift nothing, yet its vacuum step lies 0.26 ± 0.05 V from that of the stack with no layer, for an unknown cause. So the zero of these shifts is unsure by about that much, and those from the blank were mostly more negative than the measured ones. This layer's mean shift is negative from the blank and positive from the stack with no layer, so the calculation doesn't show which way it moves a threshold.", "threshold_shift_of_all_cells_V": {"mean": -0.203, "standard_error": 0.084, "cells": 128, "mean_from_the_stack_with_no_layer": 0.062}, "r2SCAN": {"vacuum_step_hafnia_less_silica_eV": -0.89, "slab_gap_eV": 3.207, "highest_filled_state_shares": {"O": 0.96, "Si": 0.0, "Hf": 0.04, "Mg": 0.0, "Ti": 0.0}, "lowest_empty_state_shares": {"O": 0.23, "Si": 0.0, "Hf": 0.03, "Mg": 0.02, "Ti": 0.71}, "threshold_shift_V": -1.006, "largest_force_left_eV_per_angstrom": 0.333, "dopants": {"Mg": {"effective_coordination_number": 4.24, "oxygen_bond_angstrom": 2.035, "share_of_its_oxygens_on_Si": 0.28, "share_of_its_oxygens_on_Hf": 0.78}, "Ti": {"effective_coordination_number": 4.86, "oxygen_bond_angstrom": 1.923, "share_of_its_oxygens_on_Si": 0.17, "share_of_its_oxygens_on_Hf": 0.72}}, "Si_O_Si_bridges": 44, "oxygens_on_one_Si": 8, "O_O_bonds": 0}, "structure_from_the_learned_potentials": {"cell_angstrom": [10.5, 10.5, 29.0], "elements": "O O O O Si Si O Si Si Si Si O O Si O O O O Si O O O Si O O O Si Si O Si Si Si Si O O O O Si O O O Si O Si O O O O Si O O O O O O Si Si O Si O O O O O Si O O O O Si O O Hf O O O O O O O O O O O O O O Hf O Hf O Hf O O Hf O O O O O Hf Hf O Hf O O O O O Hf O Hf Hf Hf O Hf O Hf O Hf O O O O O O Hf Hf Hf O Hf O O O Hf Hf Hf O O O O Hf Hf O Mg O Ti Mg Ti O Mg O O Mg O O Ti O Ti O O O O O", "tags": "11100110101111110100100100100100010101110111101110000011010011101010010111211112112221122211221212112121222222211222121212121112221211212112111211111111111111111111", "positions_angstrom": [[1.617, 3.704, 11.258], [9.432, 6.89, 11.837], [6.763, 3.527, 15.324], [1.158, 9.436, 7.551], [10.282, 9.322, 8.357], [6.748, 2.222, 14.392], [0.038, 10.292, 15.041], [3.871, 9.848, 6.865], [0.745, 3.661, 12.637], [7.702, 5.45, 6.816], [3.006, 0.828, 9.303], [4.229, 6.755, 11.311], [0.416, 5.211, 13.18], [7.858, 7.438, 11.831], [1.68, 7.267, 11.957], [8.739, 0.709, 17.784], [6.388, 6.367, 6.617], [9.728, 9.828, 12.546], [8.786, 3.986, 9.209], [4.925, 8.612, 6.695], [10.378, 4.186, 9.464], [4.45, 1.598, 9.186], [5.206, 7.167, 7.378], [8.555, 0.996, 11.002], [5.641, 7.363, 8.943], [8.546, 9.056, 5.777], [3.284, 7.576, 12.344], [4.771, 2.083, 7.673], [7.656, 3.997, 6.082], [1.431, 3.698, 9.64], [1.164, 9.407, 5.939], [3.706, 4.853, 8.273], [9.131, 0.048, 6.18], [4.859, 4.997, 9.483], [3.899, 6.18, 7.338], [8.022, 3.542, 10.558], [9.299, 10.493, 7.81], [8.39, 2.46, 11.721], [1.685, 10.138, 13.213], [3.381, 7.351, 13.933], [9.624, 7.906, 7.896], [9.09, 9.966, 11.065], [0.182, 7.854, 14.0], [3.785, 2.119, 14.237], [2.454, 0.326, 10.712], [0.422, 7.996, 5.531], [1.932, 2.185, 9.056], [6.815, 6.429, 11.065], [5.397, 6.377, 10.228], [3.931, 3.467, 7.441], [6.352, 2.299, 7.541], [4.395, 0.877, 6.63], [0.125, 0.099, 5.473], [2.744, 9.601, 5.68], [7.906, 8.858, 11.001], [0.295, 9.472, 13.668], [9.46, 7.758, 6.261], [5.306, 1.459, 14.615], [7.792, 2.586, 6.887], [8.871, 6.288, 6.04], [7.209, 2.46, 12.839], [3.752, 9.131, 12.103], [7.435, 7.687, 13.372], [8.246, 1.367, 5.898], [2.917, 10.499, 12.218], [8.867, 2.793, 8.098], [1.496, 2.867, 13.774], [2.251, 5.004, 8.972], [7.91, 5.144, 8.422], [0.312, 6.758, 12.698], [3.472, 9.816, 8.453], [10.245, 9.572, 9.962], [9.677, 4.376, 16.157], [3.276, 9.401, 19.866], [1.545, 9.401, 23.524], [3.216, 5.795, 19.65], [8.363, 9.152, 16.116], [9.788, 2.941, 12.384], [5.778, 6.147, 19.53], [6.787, 5.903, 23.527], [2.636, 9.133, 16.188], [6.024, 4.47, 17.714], [1.859, 7.651, 21.707], [9.602, 9.406, 23.474], [9.599, 5.91, 23.481], [6.178, 0.501, 17.739], [1.024, 0.521, 17.82], [5.64, 0.653, 23.095], [4.389, 4.16, 21.514], [8.231, 5.906, 22.005], [8.653, 4.114, 17.833], [7.435, 9.4, 18.145], [4.389, 0.653, 21.509], [7.115, 4.155, 21.711], [7.432, 5.977, 18.175], [7.114, 0.654, 21.711], [0.563, 5.716, 19.47], [4.345, 5.913, 23.472], [8.501, 5.759, 19.886], [3.333, 6.039, 16.386], [5.643, 4.155, 23.098], [4.851, 0.638, 19.43], [7.113, 7.655, 21.713], [4.688, 4.247, 19.358], [1.862, 0.653, 21.707], [9.642, 0.654, 21.521], [9.601, 2.404, 23.476], [6.788, 9.405, 23.527], [1.86, 4.157, 21.701], [2.977, 9.402, 21.991], [4.346, 9.406, 23.464], [10.039, 0.603, 19.433], [2.145, 2.214, 18.216], [0.397, 0.653, 23.102], [9.641, 4.157, 21.522], [5.639, 7.654, 23.099], [0.654, 2.322, 19.672], [0.397, 4.154, 23.102], [8.336, 6.102, 16.032], [0.395, 7.652, 23.105], [8.55, 9.549, 19.846], [1.544, 5.899, 23.525], [0.682, 9.417, 19.657], [1.544, 2.406, 23.518], [0.81, 3.819, 17.667], [3.265, 2.404, 19.865], [4.897, 4.617, 15.941], [2.98, 5.904, 21.994], [8.229, 9.405, 22.003], [4.347, 2.405, 23.463], [9.935, 3.992, 19.475], [6.788, 2.404, 23.522], [3.532, 0.602, 17.935], [5.861, 9.25, 19.592], [8.232, 2.404, 22.001], [10.296, 7.594, 19.545], [2.978, 2.406, 21.989], [5.748, 2.465, 19.5], [8.586, 2.378, 19.866], [9.642, 7.651, 21.521], [5.58, 6.29, 15.267], [1.967, 5.643, 17.836], [6.93, 7.718, 15.291], [4.389, 7.653, 21.511], [9.911, 7.525, 16.287], [9.923, 2.328, 15.775], [3.773, 7.807, 15.704], [4.544, 0.202, 16.195], [2.249, 9.342, 18.195], [3.586, 1.336, 12.808], [7.294, 2.347, 18.293], [3.459, 3.86, 17.68], [0.466, 5.842, 16.306], [1.116, 1.499, 15.024], [9.0, 7.621, 18.103], [2.985, 1.478, 15.505], [9.071, 0.58, 15.946], [5.287, 8.945, 15.472], [4.734, 7.744, 19.472], [6.555, 7.678, 17.498], [7.728, 1.032, 14.929], [4.077, 3.691, 14.376], [1.28, 7.69, 17.987], [3.894, 8.045, 17.931]]}, "structure_after_r2SCAN": {"cell_angstrom": [10.5, 10.5, 29.0], "elements": "O O O O Si Si O Si Si Si Si O O Si O O O O Si O O O Si O O O Si Si O Si Si Si Si O O O O Si O O O Si O Si O O O O Si O O O O O O Si Si O Si O O O O O Si O O O O Si O O Hf O O O O O O O O O O O O O O Hf O Hf O Hf O O Hf O O O O O Hf Hf O Hf O O O O O Hf O Hf Hf Hf O Hf O Hf O Hf O O O O O O Hf Hf Hf O Hf O O O Hf Hf Hf O O O O Hf Hf O Mg O Ti Mg Ti O Mg O O Mg O O Ti O Ti O O O O O", "tags": "11100110101111110100100100100100010101110111101110000011010011101010010111211112112221122211221212112121222222211222121212121112221211212112111211111111111111111111", "positions_angstrom": [[1.599, 3.507, 11.314], [9.717, 6.871, 11.331], [7.047, 2.918, 15.141], [1.158, 9.436, 7.551], [10.282, 9.322, 8.357], [6.948, 1.654, 14.189], [0.33, 10.099, 14.85], [3.871, 9.848, 6.865], [0.585, 3.57, 12.598], [7.702, 5.45, 6.816], [3.021, 0.819, 9.275], [4.467, 6.543, 11.267], [0.294, 5.144, 12.923], [8.109, 7.258, 11.528], [1.913, 7.025, 11.773], [9.642, -0.068, 17.601], [6.388, 6.367, 6.617], [9.711, 9.754, 12.475], [8.786, 3.986, 9.209], [4.925, 8.612, 6.695], [10.383, 4.163, 9.514], [4.45, 1.598, 9.186], [5.206, 7.167, 7.378], [8.584, 0.871, 10.766], [5.641, 7.363, 8.943], [8.546, 9.056, 5.777], [3.484, 7.388, 12.206], [4.771, 2.083, 7.673], [7.656, 3.997, 6.082], [1.44, 3.655, 9.665], [1.164, 9.407, 5.939], [3.706, 4.853, 8.273], [9.131, 0.048, 6.18], [4.954, 4.913, 9.373], [3.899, 6.18, 7.338], [7.987, 3.465, 10.511], [9.299, 10.493, 7.81], [8.349, 2.271, 11.555], [1.756, 9.695, 12.891], [3.654, 7.098, 13.76], [9.624, 7.906, 7.896], [9.122, 9.868, 10.974], [0.278, 7.644, 13.724], [4.051, 1.721, 14.32], [2.536, 0.306, 10.688], [0.422, 7.996, 5.531], [1.93, 2.161, 9.042], [7.044, 6.245, 10.825], [5.562, 6.247, 10.126], [3.931, 3.467, 7.441], [6.352, 2.299, 7.541], [4.395, 0.877, 6.63], [0.125, 0.099, 5.473], [2.744, 9.601, 5.68], [7.97, 8.739, 10.836], [0.353, 9.275, 13.47], [9.46, 7.758, 6.261], [5.48, 0.909, 14.555], [7.792, 2.586, 6.887], [8.871, 6.288, 6.04], [7.15, 2.054, 12.622], [3.926, 8.95, 11.91], [7.906, 7.302, 13.109], [8.246, 1.367, 5.898], [3.022, 10.259, 12.111], [8.867, 2.793, 8.098], [0.966, 3.061, 14.093], [2.251, 5.004, 8.972], [7.91, 5.144, 8.422], [0.452, 6.647, 12.365], [3.472, 9.816, 8.453], [10.349, 9.527, 9.95], [10.404, 3.983, 15.795], [4.167, 8.924, 19.573], [2.479, 8.864, 23.226], [4.106, 5.329, 19.354], [8.926, 8.609, 15.79], [9.734, 2.732, 12.263], [6.671, 5.627, 19.373], [7.721, 5.366, 23.228], [3.468, 8.819, 15.981], [6.673, 4.172, 17.396], [2.793, 7.114, 21.409], [10.536, 8.869, 23.176], [10.533, 5.373, 23.183], [7.166, -0.02, 17.351], [1.935, -0.062, 17.641], [6.574, 0.116, 22.797], [5.324, 3.623, 21.216], [9.166, 5.369, 21.707], [9.372, 3.688, 17.586], [8.298, 8.781, 17.962], [5.323, 0.116, 21.211], [8.049, 3.618, 21.413], [8.209, 5.448, 17.956], [8.048, 0.117, 21.412], [1.401, 5.158, 19.174], [5.279, 5.376, 23.174], [9.4, 5.303, 19.606], [3.957, 5.631, 16.085], [6.577, 3.618, 22.8], [5.759, 0.212, 19.128], [8.047, 7.118, 21.415], [5.492, 3.753, 19.065], [2.796, 0.116, 21.409], [10.576, 0.117, 21.222], [10.535, 1.867, 23.178], [7.722, 8.868, 23.229], [2.794, 3.62, 21.403], [3.911, 8.865, 21.693], [5.28, 8.868, 23.166], [10.966, 0.047, 19.159], [3.002, 1.687, 17.824], [1.331, 0.116, 22.804], [10.575, 3.62, 21.224], [6.573, 7.117, 22.801], [1.536, 1.838, 19.299], [1.332, 3.616, 22.804], [9.006, 5.566, 15.66], [1.329, 7.114, 22.807], [9.486, 8.881, 19.613], [2.478, 5.362, 23.227], [1.565, 8.846, 19.443], [2.478, 1.869, 23.22], [1.503, 3.275, 17.217], [4.191, 1.887, 19.529], [5.476, 4.181, 15.698], [3.914, 5.367, 21.695], [9.164, 8.868, 21.705], [5.281, 1.868, 23.165], [10.754, 3.455, 19.139], [7.722, 1.867, 23.224], [4.481, 0.195, 17.609], [6.721, 8.786, 19.3], [9.166, 1.867, 21.703], [11.098, 7.064, 19.232], [3.913, 1.869, 21.691], [6.683, 2.005, 19.094], [9.489, 1.815, 19.554], [10.576, 7.114, 21.223], [6.13, 5.794, 14.862], [2.678, 5.111, 17.536], [7.542, 7.132, 15.039], [5.323, 7.116, 21.213], [10.479, 7.061, 15.882], [9.906, 1.817, 15.833], [4.399, 7.367, 15.444], [5.421, -0.48, 16.041], [3.074, 8.805, 17.999], [3.518, 1.056, 12.933], [8.267, 1.817, 17.966], [4.184, 3.434, 17.403], [1.139, 5.476, 16.085], [1.206, 1.349, 15.081], [9.784, 7.116, 17.752], [3.057, 1.415, 15.564], [9.224, 0.075, 15.747], [5.972, 8.386, 15.164], [5.608, 7.207, 19.154], [7.278, 7.119, 17.27], [7.94, 0.436, 14.527], [4.406, 3.264, 14.244], [2.152, 7.165, 17.782], [4.727, 7.555, 17.639]]}, "run_times": ["melt and quench of 2 cells with the learned potential PET-MAD, 64 runs (164 atoms): 3,174 to 5,339 s each on 4 vCPUs (AMD EPYC, Intel Xeon).", "r²SCAN relaxation, 128 runs (164 atoms): 105 to 850 s each on 16 vCPUs (AMD EPYC, Intel Xeon).", "HSE06 single point, 4 runs (164 atoms): 424 to 1,184 s each on 16 vCPUs (AMD EPYC, Intel Xeon)."]}